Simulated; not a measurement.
{"material": "amorphous Si₃₈As₂₉Se₃₃", "family": "infrared chalcogenide glasses", "design": {"base": "As", "second": "Se", "second_percent": 33, "third": "Si", "third_percent": 38, "fourth": null, "fourth_percent": 0}, "nominal_atomic_percent": {"As": 29.0, "Se": 33.0, "Si": 38.0}, "method": "One cell of this glass, which learned potentials quenched from the melt and DFT then relaxed. One cell's values scatter about the glass's. The melts were cooled under a load, which was chosen to bring six trial glasses near their measured densities. So fast a quench leaves more disorder than a real glass has, and the composition may really crystallise or unmix. VASP then calculated the cells in r²SCAN+rVV10 at one k-point, without spin. A learned potential proposes how the ions follow a strain or a field, and directions in which it slides are pinned. That can leave one cell's modulus a fifth too high. The moduli are Voigt's averages, an upper bound. Neighbours are counted within 0.4 Å of the sum of their covalent radii but not across four-membered rings, and their means are over the atoms. The mean bond length averages each kind of bond's median. The formation energy is from the elements' crystals and molecules, with no correction. The electrons' responses are plain r²SCAN's. The spectrum is of independent electrons on a finer mesh, with the empty bands raised by HSE06's shift. Tauc's line is fitted where α is 100,000 to 400,000 per cm. The index is at 1550 nm, from that spectrum alone. The index leaves out the defects' absorption, below the Tauc gap or under 0.25 eV in r²SCAN. A nearly gapless cell's index can be a fifth from the others'.", "check_against_measurements": {"summary": "Against measurements on chalcogenide films and glasses, this method's mean error, and its root-mean-square error in a change, were: density 3% low and 4% (32 cases, and 1 with no value); Young's modulus 14% low and 20% (32 cases); index 7% high and 11% (18 cases); dielectric constant κ 4% high and 24% (8 cases, and 2 with no value); Tauc gap 22% low and 29% (27 cases). Over amorphous materials of all sorts, they were 1% high and 2% for 50 bond lengths, and 1% high and 13% for 53 coordination numbers. Between like materials the Tauc gap did no better than predicting no change. There were too few cases to judge dielectric constant κ. No formation energy or thermal conductivity was compared.", "properties": {"density": {"bar": "met", "least_change_taken_as_resolved": "10%"}, "Young's modulus": {"bar": "missed, with an error in a change of 20%, against a bar of 13% and 44% for predicting no change", "least_change_taken_as_resolved": "22%"}, "refractive index": {"bar": "missed, with an error in a change of 11%, against a bar of 3.5% and 22% for predicting no change", "least_change_taken_as_resolved": "13%"}, "mean bond length": {"bar": "missed, with an error in a change of 2.7% among films, against a bar of 2% and 22% for predicting no change", "least_change_taken_as_resolved": "4%"}, "mean coordination number": {"bar": "missed, with an error in a change of 13% (15% among films), against a bar of 10% and 69% for predicting no change", "least_change_taken_as_resolved": "17%"}}, "failed": {"Tauc gap, between like materials": "an error in a change of 29%, against a bar of 9% and 24% for predicting no change"}}, "atoms_in_the_cell": {"As": 28, "Se": 32, "Si": 37}, "density_g_per_cm3": 3.667, "youngs_modulus_gpa": 32.783, "mean_coordination": 3.031, "mean_bond_length_angstrom": 2.368, "formation_energy_ev_per_atom": -0.136, "static_dielectric_constant": 9.329, "refractive_index": 2.816, "tauc_gap_ev": 1.677, "bulk_modulus_gpa": 21.788, "shear_modulus_gpa": 13.121, "electronic_dielectric_constant": 7.512, "hse06_gap_between_levels_at_gamma_ev": 0.846, "failures": [], "structure_from_the_learned_potential": {"cubic_cell_side_angstrom": 13.671, "positions_angstrom": {"As": [[12.262, 5.097, 12.132], [3.295, 11.792, 2.158], [9.672, 4.555, 7.04], [8.317, 8.099, 11.408], [10.75, 13.6, 8.73], [5.97, 1.526, 6.637], [3.544, 8.023, 3.38], [5.118, 8.509, 6.963], [11.532, 1.993, 9.825], [0.076, 7.081, 12.447], [10.609, 6.169, 0.071], [9.071, 9.963, 4.896], [3.631, 0.628, 2.032], [5.453, 6.508, 3.576], [6.116, 7.714, 10.518], [3.257, 13.453, 12.179], [5.358, 10.182, 12.734], [5.107, 0.433, 0.036], [4.434, 13.471, 5.653], [13.02, 2.574, 8.006], [3.369, 6.026, 4.8], [8.705, 1.228, 7.953], [2.995, 9.159, 10.02], [1.595, 8.386, 6.227], [6.016, 2.836, 4.532], [3.567, 9.601, 5.353], [12.054, 1.621, 5.904], [4.017, 11.19, 9.051]], "Se": [[3.841, 7.073, 13.392], [1.549, 9.905, 13.211], [11.154, 7.871, 9.557], [0.13, 11.97, 10.519], [11.392, 10.086, 12.697], [11.66, 6.885, 3.684], [8.805, 1.248, 2.299], [6.948, 4.973, 13.304], [0.805, 6.407, 9.153], [0.243, 9.659, 3.089], [6.533, 13.283, 10.594], [13.655, 12.955, 0.338], [1.047, 5.643, 1.611], [13.26, 5.373, 6.022], [8.549, 4.84, 3.165], [2.192, 3.984, 12.026], [11.227, 12.243, 3.159], [5.006, 2.585, 10.165], [2.662, 3.805, 7.515], [8.231, 13.02, 5.426], [5.88, 5.147, 7.763], [9.152, 4.769, 10.539], [1.446, 2.74, 4.105], [8.665, 7.631, 5.443], [1.745, 0.325, 8.061], [12.131, 10.55, 6.402], [10.076, 12.744, 10.894], [4.033, 3.841, 1.668], [0.849, 12.872, 4.572], [11.925, 3.394, 2.636], [7.91, 7.966, 1.64], [8.137, 10.369, 8.699]], "Si": [[10.677, 5.276, 2.427], [7.735, 10.172, 12.449], [4.796, 3.114, 7.939], [13.014, 3.473, 4.733], [5.377, 0.695, 3.659], [8.116, 11.656, 10.627], [12.903, 11.268, 4.355], [2.665, 7.612, 8.229], [10.211, 10.206, 2.728], [0.746, 9.963, 9.606], [0.6, 10.267, 7.282], [9.78, 2.412, 6.066], [12.058, 8.137, 0.085], [8.415, 2.688, 4.06], [13.418, 11.168, 12.618], [6.457, 8.05, 5.054], [5.386, 6.089, 11.987], [4.035, 4.595, 10.76], [1.379, 12.408, 6.736], [11.98, 8.697, 2.347], [2.119, 12.078, 0.15], [9.631, 3.176, 8.957], [6.972, 11.357, 2.226], [6.743, 10.231, 4.256], [3.749, 5.549, 8.578], [6.216, 11.873, 5.86], [4.785, 11.895, 11.176], [5.991, 10.57, 7.841], [2.788, 5.141, 0.231], [2.43, 4.585, 3.133], [8.546, 10.149, 1.044], [5.23, 11.835, 0.788], [11.248, 5.611, 9.981], [8.288, 6.787, 13.384], [13.304, 8.015, 10.279], [11.901, 4.623, 7.803], [7.459, 13.371, 3.278]]}}, "structure_relaxed_by_dft": {"cubic_cell_side_angstrom": 13.688, "positions_angstrom": {"As": [[12.299, 5.091, 12.1], [3.323, 11.832, 2.154], [9.745, 4.552, 7.07], [8.313, 8.137, 11.366], [10.801, 13.621, 8.723], [5.972, 1.539, 6.63], [3.417, 8.093, 3.394], [5.104, 8.511, 6.954], [11.626, 1.971, 9.839], [0.06, 7.076, 12.463], [10.602, 6.175, 0.036], [9.111, 9.962, 4.924], [3.622, 0.655, 2.038], [5.377, 6.647, 3.443], [6.118, 7.714, 10.465], [3.227, 13.466, 12.189], [5.348, 10.197, 12.736], [5.087, 0.475, 0.014], [4.438, 13.512, 5.64], [13.1, 2.528, 7.98], [3.391, 6.047, 4.78], [8.749, 1.192, 7.972], [3.025, 9.149, 10.101], [1.606, 8.398, 6.296], [6.048, 2.845, 4.513], [3.526, 9.659, 5.402], [12.089, 1.62, 5.878], [3.987, 11.186, 9.042]], "Se": [[3.838, 7.1, 13.434], [1.536, 9.891, 13.266], [11.188, 7.865, 9.497], [0.094, 11.954, 10.576], [11.364, 10.052, 12.688], [11.613, 6.913, 3.691], [8.83, 1.208, 2.308], [6.946, 5.029, 13.297], [0.822, 6.387, 9.18], [0.22, 9.661, 3.129], [6.526, 13.298, 10.639], [13.661, 12.942, 0.373], [1.056, 5.643, 1.616], [13.321, 5.391, 6.015], [8.549, 4.807, 3.113], [2.213, 3.985, 12.03], [11.239, 12.272, 3.246], [5.046, 2.607, 10.169], [2.66, 3.853, 7.54], [8.221, 13.014, 5.452], [5.898, 5.146, 7.7], [9.17, 4.754, 10.563], [1.456, 2.725, 4.104], [8.611, 7.624, 5.439], [1.833, 0.326, 8.118], [12.133, 10.513, 6.475], [10.076, 12.802, 10.9], [4.059, 3.845, 1.663], [0.862, 12.842, 4.668], [11.958, 3.419, 2.639], [7.968, 8.004, 1.613], [8.158, 10.4, 8.702]], "Si": [[10.681, 5.292, 2.414], [7.737, 10.184, 12.461], [4.789, 3.126, 7.92], [13.05, 3.494, 4.725], [5.394, 0.699, 3.64], [8.127, 11.676, 10.648], [12.907, 11.258, 4.427], [2.694, 7.62, 8.295], [10.231, 10.245, 2.739], [0.768, 9.956, 9.681], [0.575, 10.249, 7.367], [9.814, 2.412, 6.071], [12.05, 8.117, 0.086], [8.442, 2.673, 4.059], [13.408, 11.147, 12.683], [6.421, 8.088, 5.02], [5.385, 6.154, 11.993], [4.075, 4.613, 10.787], [1.313, 12.416, 6.851], [11.979, 8.716, 2.356], [2.121, 12.079, 0.152], [9.693, 3.158, 8.988], [6.968, 11.358, 2.22], [6.77, 10.28, 4.286], [3.808, 5.571, 8.602], [6.198, 11.903, 5.899], [4.759, 11.914, 11.17], [5.991, 10.57, 7.865], [2.806, 5.151, 0.221], [2.439, 4.576, 3.13], [8.592, 10.202, 1.038], [5.245, 11.875, 0.752], [11.258, 5.605, 9.949], [8.279, 6.859, 13.339], [13.315, 8.0, 10.29], [11.978, 4.596, 7.798], [7.46, 13.363, 3.276]]}}, "run_times": ["melt and quench on a learned NEP in LAMMPS, and an anneal on PET-MAD-S 1.6, 6 runs (97 to 103 atoms): 1,084 to 1,429 s each on 4 vCPUs (AMD EPYC).", "r²SCAN+rVV10 relaxation in VASP, 6 runs (97 to 103 atoms): 303 to 895 s each on 16 vCPUs (AMD EPYC, Intel Xeon).", "r²SCAN response to a field in VASP, 4 runs (97 to 103 atoms): 875 to 1,511 s each on 16 vCPUs (AMD EPYC, Intel Xeon).", "r²SCAN+rVV10 force constants in VASP, 4 runs (97 to 103 atoms): 335 to 546 s each on 16 vCPUs (AMD EPYC, Intel Xeon).", "r²SCAN+rVV10 elastic constants in VASP, 6 runs (97 to 103 atoms): 577 to 942 s each on 16 vCPUs (AMD EPYC, Intel Xeon).", "HSE06 levels in VASP, 4 runs (97 to 103 atoms): 111 to 134 s each on 16 vCPUs (AMD EPYC, Intel Xeon).", "r²SCAN optical spectrum in VASP, 4 runs (97 to 103 atoms): 290 to 463 s each on 16 vCPUs (AMD EPYC, Intel Xeon)."]}